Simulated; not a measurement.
{"title": "A matched pair for the selective deposition of HfO₂: HfCl₄, with pyridine as the inhibitor, on Cu(111) and on TiO₂", "precursor": "HfCl₄ [hafnium tetrachloride]", "inhibitor": "pyridine", "co-reactant": "H₂O [water]", "series": ["Selective deposition: HfCl₄ [hafnium tetrachloride], after each inhibitor, on two surfaces. The first is bare Cu(111), and the second is amorphous TiO₂ with 4.1 OH per nm²", "Selective deposition: HfCl₄ [hafnium tetrachloride], after pyridine, on two surfaces. The first is bare Cu(111), and the second is each member in turn"], "method": "Plane-wave PAW DFT, on periodic slabs. Learned potentials quenched any glass and proposed the poses and paths, and r²SCAN+rVV10 refined the lowest, so it gives the structures, bond lengths and charges. The other functionals' energies are single points on those structures, with hybrids only where the slab has a gap. A lower pose or path may exist, and only a few sorts of first reaction were searched. On a layer those were up to three sorts at what is left of the surface, and one attack on the inhibitor.", "known_errors": "Such calculations failed our test of whether they predict a measured selectivity. A kinetic rule, which we fixed beforehand, turned their energies into a call of growth on one surface, on the other, or with no selectivity. It was right for 22 of 50 published cases (44%), where always saying “no selectivity” is right for 25. Of the 25 selective cases it got 6 and had 3 backwards, and it called 9 of the other 25 selective. Where all the functionals agreed it was right for 19 of 38. On 24 further cases it got 11, as does that same guess. This tests the slabs, the energies and that rule together, and says nothing of any one energy's accuracy. The simpler comparisons of rates that are given here weren't tested themselves, and neither they nor the methods' agreement should be read as a forecast of whether or where a film grows. Each surface is one small, ideal patch, which is taken to stay as it is. A rate is that of the most reactive site that was found, however scarce, so a face with few such sites can seem as reactive as one with many. Steps, grain boundaries, dirt, later reactions, the precursor's decomposition in the gas and the growth of nuclei are left out, so a ratio of first steps' rates isn't a film's selectivity. This method's transition states missed our check against measurements: r²SCAN+rVV10 put 18 of 19, mostly of small molecules on silicon and metals, lower against the gas than experiments do, and was off by 0.38 eV on average (76% of their mean size, or 3.7 decades in a rate at 250 °C), and rev-vdW-DF2 by 0.30 eV (59%). A second check judged r²SCAN+rVV10's mean errors by pass marks that we fixed beforehand. Its measurements are mostly of small molecules, and its desorptions mostly of weakly bound ones, near 200 K. The 55 free-energy barriers to desorption from metals were 22% off, mostly too high, which passes, but is no better than guessing one value for all (rev-vdW-DF2 was 30% off, mostly too low, and misses). Without Au and Ag r²SCAN+rVV10's error is 32%, which would miss. The 31 on bare oxides and graphite were 18% off, which passes (rev-vdW-DF2 was 29% off, and misses). The 20 prefactors of desorption were 1.5 decades off, mostly too high, which only just passes, but is no better than guessing one value for all. The 16 free-energy barriers to a first reaction on metals were 26% off, mostly too low, which misses (rev-vdW-DF2 was 26% off, mostly too low, and misses). The 14 free-energy barriers to a layer's decomposition on metals were 51% off, mostly too high, which misses, and is no better than guessing one value for all (rev-vdW-DF2 was 50% off, and misses). The worst was four times too high, in a perfect layer that left its fragments no free site, and 3 more layers gave no value. The 10 chances that a precursor reacts at a collision were 4.2 decades off, too high in 8, which misses, and is no better than guessing one value for all (rev-vdW-DF2 was 4.0 decades off, too high in 8, and misses). About half of those references are our estimates from the dose that saturates a face, whereas the calculation is for its best site. The 12 chances that H₂ or CH₄ reacts at a collision with a metal were 1.6 decades off, too high in 12, which passes (rev-vdW-DF2 was 1.0 decades off, too high in 10, and passes). The 43 full layers' densities were 27% off, which misses. On metals the outcome was right for 42 of 43 molecules that react on heating, and 18 of 27 that leave whole, which misses. Another 5 of its slowest cases hadn't ended. No rate was checked for a precursor of Mo, Ru or Hf, on a native oxide, or for any precursor on a layer.", "definitions": "Energies are electronic ones, in eV, with no zero-point term. A binding energy, a top and a reaction energy count from the surface and the molecule apart, and are negative where they lie lower. A reaction's top is its highest saddle, or what stands in for one, and its products may lie higher still. Its barrier is that top above the whole molecule's bound state, as it's given. No barrier was searched between that state and the gas or a path's start, so the desorption barrier is taken as the binding's size. A reaction's values are those of the site where its path was followed, and its product may lie lower at another. A table of the fastest reaction's rates takes each method's own fastest at each temperature. But on a layer each reaction's way in from the gas was followed too, and gives the top where it's the harder step. A layer's loss counts from the intact layer, with any co-reactant apart. It's that of one of the better-held molecules, so a weaker one may go sooner, and the last ones later. A method that has no value for it is given r²SCAN+rVV10's in the fates. Those and the uptakes are a freshly dosed layer's, before any co-reactant. A star marks what is bound to the surface, and ·H a molecule or ligand that has taken up a hydrogen.", "rates": {"about": "Rates are by transition-state theory, from each named method's energies on r²SCAN+rVV10's structures, with a value for each temperature. The spread is the range of the methods' logarithms. rev-vdW-DF2 and optB88-vdW are close kin, so their agreement shows little. Gases are ideal, with their translation, rigid rotation, symmetry number and spin. Calculated vibrations are r²SCAN+rVV10's harmonic ones, of the whole molecule and of the surface's light atoms that it engages. A small imaginary one counts as real, and any under 50 cm⁻¹ is raised to that. Vibrations from the clean face are r²SCAN+rVV10's harmonic ones for the same sort of state without the inhibitor, so they leave out any entropy that crowding takes. Estimated vibrations come from a rule of ours, which turns a gas's rigid motions into soft vibrations and is fitted to calculated ones, so their prefactors are only typical ones. On 919 calculated states, most of them outside that fit, it misses the free energy's thermal part by 12% on average (about 13-fold in a rate at 280 °C), and by far more with bulky ligands, so it's shifted to match a like calculated state where there is one. Every site is taken to cover 0.2 nm², to match the calculated one, to ignore its neighbours and to trap each molecule that strikes it while it's empty. Desorption follows from that by detailed balance. “At once” marks a constant over kT/h, about 10¹³ s⁻¹, where this theory fails and no spread is given. A reaction's rate is how fast an unreacted site is converted for good, if that were its only reaction. A product can fall back until its by-product leaves, or until a further step uses it up, which is assumed to take a second. Only the time that a site spends unreacted is counted, so a rate can exceed that step's. A reaction with no barrier, whose product lies below the bound molecule, is taken straight from the gas, with no wait as that molecule, so its rate is an upper limit. A layer's group that leaves as a molecule counts as lost only once it's in the gas. An H atom that splits off an arriving molecule on a metal is assumed not to return. The rate includes the wait for a molecule, so it can't exceed the collisions, and methods that all reach that limit may still differ on the barrier. Tunnelling, other conformers and a weakly bound molecule's free gliding are left out, so the spread isn't the whole error. These are single steps on an ideal face, and not rates of growth.", "celsius": [150, 250, 350], "pressures_Pa": {"precursor": 10, "inhibitor": 100, "co-reactant": 100}}, "surfaces": {"Cu(111)": {"is": "bare Cu(111)", "work_function_eV": {"r²SCAN+rVV10": 4.93}}, "TiO₂": {"is": "amorphous TiO₂ with 4.1 OH per nm²", "note": "This is one patch of 1.5 nm² of one glass, whose sites differ from each other and from other patches'. It has a hollow about 5 Å deep.", "slab's_band_edges_from_the_vacuum_eV": {"r²SCAN+rVV10": {"highest_filled": -7.82, "lowest_empty": -4.6}, "HSE06-D3(BJ)": {"highest_filled": -8.55, "lowest_empty": -4.15}}}}, "precursor_on_the_clean_surfaces": {"Cu(111)": {"cell": "0.88 nm², 64 atoms before the gas, 4×4 k-points and 510 eV", "whole_molecule": {"held_by": "4 bonds between its Hf and the face's Cu and 3 bonds between its Cl and the face's Cu", "shortest_distances_Å": {"its Hf to the face's Cu": 2.51, "its Cl to the face's Cu": 2.43}, "its_most_stretched_bond": "Hf–Cl, by 8%", "bader_charge_of_the_bound_molecule_e": -0.3, "binding_energy_eV": {"r²SCAN+rVV10": -1.24, "rev-vdW-DF2": -0.72, "optB88-vdW": -0.78, "spread": "0.52 eV (42%)"}, "vibrations": "calculated", "desorption": {"log10_prefactor_per_second_at_250_C": 16.5, "log10_rate_constant_per_second": {"r²SCAN+rVV10": [3.0, 5.6, 7.4], "rev-vdW-DF2": [9.2, 10.6, 11.6], "optB88-vdW": [8.5, 10.1, 11.1], "spread": [6.2, 5.0, 4.2]}}}, "fastest_reaction_by_r²SCAN+rVV10_at_250_C": {"equation": "HfCl₄ → HfCl₃* + Cl*", "doubts": ["Some of these results are doubtful; see the notes after them."], "sort": "scission of its Hf–Cl bond", "lengths_at_its_top_Å": {"Hf–Cl, parting": 2.95}, "bader_charge_of_the_gas's_atoms_at_its_end_e": -0.21, "reaction_energy_eV": {"r²SCAN+rVV10": -1.19, "rev-vdW-DF2": -0.71, "optB88-vdW": -0.77, "spread": "0.48 eV (40%)"}, "vibrations": "calculated", "log10_prefactor_per_second_at_250_C": 12.8, "notes_on_the_results": {"doubts": ["By r²SCAN+rVV10 at 250 °C its product mostly falls back, so its rate rests on the assumed further step, and would be higher if that is quicker, as when its parts move apart on the metal or one of them desorbs."]}}}, "TiO₂": {"whole_molecule": {"held_by": "2 bonds between its Hf and the face's O and 1 bond between its Cl and the face's Ti", "shortest_distances_Å": {"its Hf to the face's O": 2.14, "its Cl to the face's Ti": 2.54}, "its_most_stretched_bond": "Hf–Cl, by 15%", "bader_charge_of_the_bound_molecule_e": -0.06, "binding_energy_eV": {"r²SCAN+rVV10": -2.11, "rev-vdW-DF2": -1.74, "optB88-vdW": -1.96, "HSE06-D3(BJ)": -2.34, "ωB97M-V": -2.22, "spread": "0.60 eV (28%)"}, "vibrations": "calculated", "desorption": {"log10_prefactor_per_second_at_250_C": 17.7, "log10_rate_constant_per_second": {"r²SCAN+rVV10": [-6.1, -1.5, 1.5], "rev-vdW-DF2": [-1.6, 2.1, 4.6], "optB88-vdW": [-4.2, 0.0, 2.8], "HSE06-D3(BJ)": [-8.8, -3.7, -0.3], "ωB97M-V": [-7.3, -2.5, 0.7], "spread": [7.2, 5.8, 4.9]}}}, "fastest_reaction_by_r²SCAN+rVV10_at_250_C": {"equation": "O–H* + HfCl₄ → O–HfCl₃* + HCl", "sort": "exchange of its Cl with the face's O–H", "lengths_at_its_top_Å": {"O–H, parting": 1.42, "H–Cl, forming": 1.43, "Hf–O, forming": 2.1}, "reaction_energy_with_the_by_product_in_the_gas_eV": {"r²SCAN+rVV10": -1.1, "rev-vdW-DF2": -0.93, "optB88-vdW": -1.07, "HSE06-D3(BJ)": -1.35, "ωB97M-V": -1.19, "spread": "0.42 eV (38%)"}, "desorption_barrier_of_the_by_product_eV": {"r²SCAN+rVV10": 0.54, "rev-vdW-DF2": 0.43, "optB88-vdW": 0.53, "HSE06-D3(BJ)": 0.5, "ωB97M-V": 0.54, "spread": "0.11 eV (20%)"}, "vibrations": "calculated and estimated", "log10_prefactor_per_second_at_250_C": 13.0}, "other_reactions": [{"equation": "HfCl₄ → HfCl₃* + Cl*", "r²SCAN+rVV10": {"reaction_energy_eV": -1.79}, "notes_on_the_results": {"doubts": ["At 250 °C its product mostly falls back."]}}]}}, "inhibitor_on_the_clean_surfaces": {"Cu(111)": {"cell": "0.88 nm², 64 atoms before the gas, 4×4 k-points and 510 eV", "whole_molecule": {"held_by": "1 bond between its N and the face's Cu", "shortest_distances_Å": {"its N to the face's Cu": 2.07}, "bader_charge_of_the_bound_molecule_e": 0.04, "binding_energy_eV": {"r²SCAN+rVV10": -0.98, "rev-vdW-DF2": -0.78, "optB88-vdW": -0.84, "spread": "0.20 eV (20%)"}, "vibrations": "calculated", "desorption": {"log10_prefactor_per_second_at_250_C": 16.4, "log10_rate_constant_per_second": {"r²SCAN+rVV10": [6.1, 8.1, 9.4], "rev-vdW-DF2": [8.5, 10.0, 11.0], "optB88-vdW": [7.7, 9.4, 10.5], "spread": [2.4, 1.9, 1.6]}}}, "fastest_reaction_by_r²SCAN+rVV10_at_250_C": {"equation": "pyridine → C₅H₄N* + H*, by C–H scission", "doubts": ["Some of these results are doubtful; see the notes after them."], "sort": "scission of one of its C–H bonds", "lengths_at_its_top_Å": {"C–H, parting": 1.57}, "bader_charge_of_the_gas's_atoms_at_its_end_e": -0.69, "reaction_energy_eV": {"r²SCAN+rVV10": -0.76, "rev-vdW-DF2": -0.35, "optB88-vdW": -0.32, "spread": "0.44 eV (58%)"}, "vibrations": "calculated", "log10_prefactor_per_second_at_250_C": 12.6, "notes_on_the_results": {"doubts": ["By r²SCAN+rVV10 at 250 °C its H could return within a second, so its rate holds only if that H is carried off."]}}}, "TiO₂": {"whole_molecule": {"held_by": "1 bond between its N and the face's Ti", "shortest_distances_Å": {"its N to the face's Ti": 2.25}, "bader_charge_of_the_bound_molecule_e": 0.12, "binding_energy_eV": {"r²SCAN+rVV10": -1.39, "rev-vdW-DF2": -1.22, "optB88-vdW": -1.4, "HSE06-D3(BJ)": -1.44, "ωB97M-V": -1.41, "spread": "0.22 eV (16%)"}, "vibrations": "calculated", "desorption": {"log10_prefactor_per_second_at_250_C": 17.1, "log10_rate_constant_per_second": {"r²SCAN+rVV10": [2.1, 5.0, 6.9], "rev-vdW-DF2": [4.1, 6.6, 8.3], "optB88-vdW": [2.0, 4.9, 6.9], "HSE06-D3(BJ)": [1.6, 4.6, 6.6], "ωB97M-V": [1.9, 4.8, 6.8], "spread": [2.5, 2.0, 1.7]}}}, "fastest_reaction_by_r²SCAN+rVV10_at_250_C": {"equation": "pyridine → C₅H₅N(H)*, with what it took from the face in brackets", "doubts": ["Some of these results are doubtful; see the notes after them."], "sort": "a reaction in which the face's O–H bond parts", "bader_charge_of_the_gas's_atoms_at_its_end_e": 0.31, "reaction_energy_eV": {"r²SCAN+rVV10": -1.44, "rev-vdW-DF2": -1.4, "optB88-vdW": -1.61, "HSE06-D3(BJ)": -1.61, "ωB97M-V": -1.44, "spread": "0.21 eV (15%)"}, "vibrations": "calculated", "notes_on_the_results": {"doubts": ["No barrier was found on the path to its product. By r²SCAN+rVV10 at 250 °C its product mostly falls back, so its rate rests on the assumed further step, and would be higher if that is quicker."]}}}}, "inhibitor_layers": {"Cu(111)": {"form": "a layer of C₅H₄N from pyridine, held by N–Cu and C–Cu bonds (pyridine → C₅H₄N* + ½ H₂)", "molecules_in_the_cell": 7, "molecules_per_nm2": 4.7, "height_Å": 5.3, "bonds_to_the_face": {"C–Cu": {"for_each_molecule": 1.7, "mean_Å": 2.06}, "N–Cu": {"for_each_molecule": 1.0, "mean_Å": 2.0}}, "share_of_the_face_hidden_from_above": 0.95, "widest_opening_from_above_Å": 1.0, "widest_opening_with_one_missing_Å": 2.7, "energy_of_adding_the_first_eV": {"r²SCAN+rVV10": -0.44, "rev-vdW-DF2": -0.2, "optB88-vdW": -0.22, "spread": "0.24 eV (55%)"}, "loss_by_H₂O": {"equation": "C₅H₄N* + H₂O → pyridine + OH*", "doubts": ["Some of these results are doubtful; see the notes after them."], "reaction_energy_with_the_by_product_in_the_gas_eV": {"r²SCAN+rVV10": 0.17, "rev-vdW-DF2": 0.15, "optB88-vdW": 0.19, "spread": "0.04 eV (24%)"}, "vibrations": "calculated", "log10_rate_per_molecule_per_second": {"r²SCAN+rVV10": [-5.6, -4.2, -3.2], "rev-vdW-DF2": [-6.6, -5.0, -3.9], "optB88-vdW": [-5.8, -4.3, -3.3], "spread": [1.0, 0.8, 0.7]}, "notes_on_the_results": {"doubts": ["A stretch of its way has no located saddle, and a higher one may lie there."]}}, "notes_on_the_results": {"doubts": ["At 200 °C, with the inhibitor at 100 Pa and what it gives off at 0.1 Pa, this layer's free energy is about 0.8 eV a cell above that of a layer of 2 molecules, by r²SCAN+rVV10 and a lone molecule's thermal terms. So it would fill only with more of the inhibitor, or less of that gas."]}}, "TiO₂": {"form": "a layer of C₅H₆N from pyridine, in place of some of the face's H (pyridine + H* → C₅H₆N*)", "doubts": ["Some of these results are doubtful; see the notes after them."], "molecules_in_the_cell": 2, "molecules_per_nm2": 1.4, "height_Å": 1.5, "hydrogen_bonds": {"its N–H to the face's O": {"for_each_molecule": 1.0, "mean_Å": 1.77}}, "share_of_the_face_hidden_from_above": 0.37, "widest_opening_from_above_Å": 6.5, "widest_opening_with_one_missing_Å": 7.6, "face's_protons_left_in_the_cell": {"O–H": 4}, "energy_of_adding_the_first_eV": {"r²SCAN+rVV10": -1.44, "rev-vdW-DF2": -1.4, "optB88-vdW": -1.61, "HSE06-D3(BJ)": -1.62, "ωB97M-V": -1.44, "spread": "0.22 eV (15%)"}, "notes_on_the_results": {"doubts": ["The layer that we call full hides 37% of the face, not counting the face's own groups, and has an opening 6.5 Å wide. One more molecule can be added, and only our criterion on its energy stops the layer there."]}}}, "precursor_on_a_full_layer": {"Cu(111)": {"note": "These take the layer as given, though r²SCAN+rVV10 doesn't show it to stay at 350 °C.", "not_searched": ["The products of an attack at the N that anchors the inhibitor, with a ligand going to the face's Cu didn't keep their bonds as DFT relaxed them."], "whole_molecule": {"held_by": "no bond or hydrogen bond, going by distances", "shortest_distances_Å": {"its Hf to an inhibitor's H": 3.07}, "height_of_its_Hf_above_the_undisturbed_layer's_highest_heavy_atom_Å": 3.6, "bader_charge_of_the_bound_molecule_e": -0.15, "binding_energy_eV": {"r²SCAN+rVV10": -0.38, "rev-vdW-DF2": -0.34, "optB88-vdW": -0.5, "spread": "0.16 eV (42%)"}, "vibrations": "estimated", "desorption": {"log10_rate_constant_per_second": {"r²SCAN+rVV10": ["at once", "at once", "at once"], "rev-vdW-DF2": ["at once", "at once", "at once"], "optB88-vdW": [11.9, 12.8, "at once"]}}}, "fastest_reaction_by_r²SCAN+rVV10_at_250_C": {"equation": "HfCl₄ → HfCl₃* + Cl*", "doubts": ["Some of these results are doubtful; see the notes after them."], "sort": "scission of its Hf–Cl bond", "lengths_at_its_top_Å": {"Hf–Cl, parting": 3.4}, "reaction_energy_eV": {"r²SCAN+rVV10": 0.29, "rev-vdW-DF2": 0.66, "optB88-vdW": 0.53, "spread": "0.37 eV (128%)"}, "vibrations": "from the clean face and estimated", "log10_prefactor_per_second_at_250_C": 12.7, "notes_on_the_results": {"doubts": ["By r²SCAN+rVV10 at 250 °C its product mostly falls back, so its rate rests on the assumed further step, and would be higher if that is quicker.", "The search moved inhibitors by up to 2.0 Å across the face, and the energies include that. No barrier to those moves was calculated, so the layer may block more than this shows."]}}}, "TiO₂": {"note": "These take the layer as given, though r²SCAN+rVV10 doesn't show it to stay at 150 or 250 or 350 °C.", "doubts": ["Some of these results are doubtful; see the notes after them."], "not_searched": ["The clean face's reaction HfCl₄ → HfCl₃* + Cl* wasn't searched here."], "whole_molecule": {"held_by": "bonding of its Hf to the face's O, bonding of its Cl to the face's Ti and hydrogen bonding of its Cl to the face's H", "shortest_distances_Å": {"its Cl to the face's H": 2.52, "its Cl to the face's Ti": 2.9, "its Hf to the face's O": 2.06}, "height_of_its_Hf_above_the_undisturbed_layer's_highest_heavy_atom_Å": -0.2, "bader_charge_of_the_bound_molecule_e": -0.12, "binding_energy_eV": {"r²SCAN+rVV10": -1.64, "rev-vdW-DF2": -1.31, "optB88-vdW": -1.62, "HSE06-D3(BJ)": -1.74, "ωB97M-V": -1.84, "spread": "0.53 eV (32%)"}, "vibrations": "estimated", "desorption": {"log10_prefactor_per_second_at_250_C": 17.8, "log10_rate_constant_per_second": {"r²SCAN+rVV10": [-1.7, 2.0, 4.6], "rev-vdW-DF2": [2.2, 5.2, 7.2], "optB88-vdW": [-1.5, 2.2, 4.7], "HSE06-D3(BJ)": [-2.8, 1.1, 3.8], "ωB97M-V": [-4.1, 0.1, 2.9], "spread": [6.3, 5.1, 4.3]}}}, "other_reactions": [{"equation": "[C₅H₅N]H* + HfCl₄ → [C₅H₅N]HfCl₃* + HCl, where the inhibitor's group is in square brackets", "doubts": ["Some of these results are doubtful; see the notes after them."], "r²SCAN+rVV10": {"reaction_energy_with_the_by_product_in_the_gas_eV": -1.14}, "notes_on_the_results": {"doubts": ["Its saddle wasn't followed down to the reactants and the products.", "In the learned potential its products didn't keep the equation's bonds while they lay together on the surface, so only their energy apart is given.", "The search met a form of the layer that lies 0.22 eV below the one that it was given, and its energies count from that.", "Other bonds changed too, or an inhibitor was pushed up, and the energies include that."]}}], "notes_on_the_results": {"doubts": ["A proton of the surface has already moved in the bound state, from which no path was searched, so a barrier from it is an upper limit, and a rate that waits on it a lower one.", "The search met a form of the layer that lies 0.22 eV below the one that it was given, and its energies count from that.", "Other bonds changed too, or an inhibitor was pushed up, and the energies include that."]}}}, "precursor_on_a_layer_with_one_molecule_missing": {"Cu(111)": {"note": "These take the layer as given, though r²SCAN+rVV10 doesn't show it to stay at 350 °C.", "doubts": ["Some of these results are doubtful; see the notes after them."], "whole_molecule": {"held_by": "bonding of its Hf to an inhibitor's C", "shortest_distances_Å": {"its Hf to an inhibitor's C": 2.66}, "height_of_its_Hf_above_the_undisturbed_layer's_highest_heavy_atom_Å": 1.2, "bader_charge_of_the_bound_molecule_e": -0.14, "binding_energy_eV": {"r²SCAN+rVV10": -0.73, "rev-vdW-DF2": -0.6, "optB88-vdW": -0.83, "spread": "0.23 eV (32%)"}, "vibrations": "estimated", "desorption": {"log10_prefactor_per_second_at_250_C": 16.8, "log10_rate_constant_per_second": {"r²SCAN+rVV10": [8.9, 10.4, 11.5], "rev-vdW-DF2": [10.4, 11.6, 12.4], "optB88-vdW": [7.7, 9.4, 10.6], "spread": [2.7, 2.2, 1.8]}}}, "notes_on_the_results": {"doubts": ["The whole precursor also has a lower state between the inhibitors. In r²SCAN+rVV10 it lies at -1.30 eV from the gas, and a held structure on that way in at -0.63. The rates don't wait in it, and so may be too high where it's cool."]}}, "TiO₂": {"note": "These take the layer as given, though r²SCAN+rVV10 doesn't show it to stay at 150 or 250 or 350 °C.", "not_searched": ["The clean face's reaction HfCl₄ → HfCl₃* + Cl* wasn't searched here."], "whole_molecule": {"held_by": "bonding of its Hf to the face's O and bonding of its Cl to the face's Ti", "shortest_distances_Å": {"its Cl to the face's Ti": 2.59, "its Hf to the face's O": 2.13}, "height_of_its_Hf_above_the_undisturbed_layer's_highest_heavy_atom_Å": 0.9, "bader_charge_of_the_bound_molecule_e": -0.1, "binding_energy_eV": {"r²SCAN+rVV10": -2.4, "rev-vdW-DF2": -2.05, "optB88-vdW": -2.29, "HSE06-D3(BJ)": -2.67, "ωB97M-V": -2.53, "spread": "0.62 eV (26%)"}, "vibrations": "estimated", "desorption": {"log10_prefactor_per_second_at_250_C": 18.1, "log10_rate_constant_per_second": {"r²SCAN+rVV10": [-10.5, -5.0, -1.3], "rev-vdW-DF2": [-6.2, -1.5, 1.6], "optB88-vdW": [-9.1, -3.9, -0.4], "HSE06-D3(BJ)": [-13.6, -7.5, -3.4], "ωB97M-V": [-12.0, -6.2, -2.3], "spread": [7.4, 6.0, 5.0]}}}, "fastest_reaction_by_r²SCAN+rVV10_at_250_C": {"equation": "O–H* + HfCl₄ → O–HfCl₃* + HCl", "doubts": ["Some of these results are doubtful; see the notes after them."], "sort": "exchange of its Cl with the face's O–H", "lengths_at_its_top_Å": {"O–H, parting": 1.43, "H–Cl, forming": 1.4, "Hf–O, forming": 2.06}, "reaction_energy_with_the_by_product_in_the_gas_eV": {"r²SCAN+rVV10": -0.86, "rev-vdW-DF2": -0.64, "optB88-vdW": -0.78, "HSE06-D3(BJ)": -1.02, "ωB97M-V": -0.92, "spread": "0.38 eV (44%)"}, "desorption_barrier_of_the_by_product_eV": {"r²SCAN+rVV10": 0.39, "rev-vdW-DF2": 0.34, "optB88-vdW": 0.39, "HSE06-D3(BJ)": 0.43, "ωB97M-V": 0.36, "spread": "0.09 eV (23%)"}, "vibrations": "calculated and estimated", "log10_prefactor_per_second_at_250_C": 13.1, "notes_on_the_results": {"doubts": ["Other bonds changed too, or an inhibitor was pushed up, and the energies include that."]}}, "other_reactions": [{"equation": "[C₅H₅N]H* + HfCl₄ → [C₅H₅N]HfCl₃* + HCl, where the inhibitor's group is in square brackets", "r²SCAN+rVV10": {"reaction_energy_with_the_by_product_in_the_gas_eV": -0.12}, "notes_on_the_results": {"doubts": ["In DFT its products didn't keep the equation's bonds while they lay together on the surface, so only their energy apart is given."]}}]}}, "comparison": {"about": "These are calculated steps on ideal slabs, and no forecast of whether or where a film grows, even where the methods agree. A rule that we built on such steps called 22 of 50 published cases of selective deposition rightly (44%), where always saying “no selectivity” gets 25. What follows comes from the same states as the rates above. The precursor's uptake is how often an empty site gains it for at least a second. Where the bound molecule stays that long, every collision is assumed to count, less any that a calculated saddle before that state turns back. Otherwise it's the collisions times the chance of its likeliest reaction that leaves its central atom there. It has a range where a product can fall back or carry that atom off, or where the whole molecule, if it ignored its neighbours, would fill most sites but leaves within a second, as the further step that uses that state up takes a second or no time. Where r²SCAN+rVV10 has a by-product leave within that second, its calculated exit is the further step, and gives no range. By our own criterion the inhibitor stays where a lone molecule takes the layer's form within 100 s at 100 Pa, and then can't return to the gas within a second. A form that loses an H to a metal, or an acidic one to a bare metallic nitride's N or a metal's adsorbed O (whose hop to the metal is assumed), stays instead unless it's over 0.2 eV uphill in free energy, with that H adsorbed or gone as H₂ at 0.1 Pa, and always where we lack the H's energy. The layer is then taken to be complete, unless heat removes one of its molecules, or takes one over the top of a scission on a metal (other than a β hydrogen's), within a second, which may only thin it, and the precursor then has no rate. Nor has it where a form that wouldn't last crosses such a top, or loses one of two fragments other than H, sooner than it returns to the gas. Otherwise, where no form stays the surface is taken to be clean, though a few molecules may still break there, and where only another form does, whose layer wasn't calculated, the precursor has no rate. A layer is full by our own cut-off on what a further molecule gains, and a missing molecule's site is as it was before the inhibitor came. Further bonds, cross-links and reactions of a molecule's leftover ligands are left out, and only a few sorts of loss were searched. A form that has given off a by-product is assumed not to return, though on a hydroxylated oxide it might, by taking a neighbouring OH's proton.", "the_inhibitor's_fate": {"Cu(111)": {"note": "These leave out its decomposition, which has no calculated rate.", "r²SCAN+rVV10": ["stays but may not fill its layer", "stays only if its by-product can't return", "doesn't stay"], "rev-vdW-DF2": ["doesn't stay", "doesn't stay", "doesn't stay"], "optB88-vdW": ["doesn't stay", "doesn't stay", "doesn't stay"]}, "TiO₂": {"note": "These leave out its decomposition, which has no calculated rate.", "r²SCAN+rVV10": ["doesn't stay", "doesn't stay", "doesn't stay"], "rev-vdW-DF2": ["doesn't stay", "doesn't stay", "doesn't stay"], "optB88-vdW": ["stays, but may thin as its last molecule goes back", "doesn't stay", "doesn't stay"], "HSE06-D3(BJ)": ["stays, but may thin as its last molecule goes back", "doesn't stay", "doesn't stay"], "ωB97M-V": ["doesn't stay", "doesn't stay", "doesn't stay"]}}, "log10_of_the_precursor's_uptake_on_Cu(111)_over_that_on_TiO₂": {"without the inhibitor": {"r²SCAN+rVV10": ["-3.0 to 0.0", "-5.5 to 0.0", "-7.2 to 0.0"], "rev-vdW-DF2": ["-8.8 to 0.0", "-10.2 to 0.0", "-11.1 to -0.1"], "optB88-vdW": ["-8.1 to 0.0", "-9.6 to 0.0", "-10.6 to 0.0"], "spread": [5.8, 4.7, 3.9]}}, "at_250_C": {"the inhibitor": "By r²SCAN+rVV10, on Cu(111) the inhibitor stays only if its by-product can't return, and on TiO₂ it doesn't stay. On Cu(111) the layer's form lasts only if the H that it loses is carried off. On Cu(111) the full layer's free energy is about 1.2 eV a cell above that of the clean face, with its by-product at 0.1 Pa, so it may not fill. On Cu(111) no rate is given for the layer's loss by heat. By rev-vdW-DF2 and optB88-vdW, on Cu(111) it doesn't stay.", "without the inhibitor": "By r²SCAN+rVV10, on Cu(111) the precursor is taken up by reacting (HfCl₄ → HfCl₃* + Cl*), at about 10^-1 s⁻¹, or at about 10^4 s⁻¹ if that product, which can fall back, is used up at once. On TiO₂ the precursor binds by 2.1 eV and stays, and is assumed to be taken up at every collision, which is an upper limit, as any barrier on its way in is left out. Its calculated uptake is left undecided between the two by all 3 methods."}}, "run_times": {"about": "Measured hours of all the calculations that this pair draws on, most of which other records share. A card is a GPU.", "programs": ["dft", "dft", "PET-MAD-S 1.6.0", "dft-python", "simple-dftd3 1.7"], "r²SCAN+rVV10": {"core_hours": 793.75}, "rev-vdW-DF2": {"core_hours": 141.87}, "optB88-vdW": {"core_hours": 144.34}, "HSE06-D3(BJ)": {"core_hours": 39.54, "card_hours": 0.09}, "ωB97M-V": {"core_hours": 54.27, "card_hours": 0.31}, "searches, and other runs": {"core_hours": 531.11, "card_hours": 0.21}}}